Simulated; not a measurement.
{"formula": "LaCu2PuO2Te2", "space_group": "P4mm", "property": "magnetic ground state among collinear orders", "method": {"name": "r²SCAN", "program": "dft", "known_error": "On compounds of Ce, Yb and the actinides in our tests, it told rightly whether a magnet has a net moment or is an antiferromagnet in 29 of 41, and gave moments to 30 of 43 that have no magnetic order."}, "notes": ["The moments are spins alone, and a site's is that within a sphere whose radius is about 0.4 of its atom's shortest bond.", "The values with spin–orbit coupling rest on a further run, with no atom moved and the spins started along c. All the others leave it out. A small change in an actinide's spin doesn't show that the coupling matters little.", "A partly filled 5f shell has several states in r²SCAN, and a calculation can end in one that is up to 0.1 eV per atom above the lowest, with another gap and another ranking of the magnetic orders.", "The moments on plutonium are the spins alone, without the orbital moment, which opposes the spin and is usually as large or larger. The real moments on plutonium, and their order, may be quite different, or they may vanish. With five 5f electrons plutonium's real moment is about 1 μB at most, and with six it is zero, so a larger spin here doesn't mean a larger real moment.", "r²SCAN puts the filled 5f levels of plutonium too high and the empty ones too low, so the real gap may be much wider than r²SCAN's."], "caution": "Some of these results are doubtful; see the notes after them.", "structure": {"cell": {"a": 4.134, "c": 9.368}, "sites": [["La", "1a", 0, 0, 0], ["Cu", "2c", 0.5, 0, 0.3746], ["Pu", "1b", 0.5, 0.5, 0.7497], ["O", "2c", 0.5, 0, 0.8685], ["Te", "1a", 0, 0, 0.5495], ["Te", "1b", 0.5, 0.5, 0.197]], "relaxed_in": "r²SCAN", "starting_structure": "a calculated one from the Open Quantum Materials Database"}, "values": {"magnetic_order": "antiferromagnetic", "kind_of_order_is_decided_in_this_method": true, "net_moment_μB_per_formula_unit": 0.0, "site_moments_μB": {"Pu": [4.36, -4.36], "O": [0.03, -0.03, 0.0]}, "with_spin_orbit": {"sizes_of_spin_moments_μB": {"Pu": 4.2}}, "without_it_on_the_same_k_points": {"sizes_of_spin_moments_μB": {"Pu": 4.36}}, "list_of_orders": [{"order": "the ground state's order (spins opposed in half of the Pu–Pu pairs at 4.13 Å and none at 9.37 Å)", "energy_meV_per_magnetic_atom": -2.4}, {"order": "spins opposed in half of the Pu–Pu pairs at 4.13 Å and all at 9.37 Å", "energy_meV_per_magnetic_atom": -2.0}, {"order": "spins opposed in all of the Pu–Pu pairs at 4.13 Å and none at 9.37 Å", "energy_meV_per_magnetic_atom": -1.3}, {"order": "spins opposed in all of the Pu–Pu pairs at 4.13 Å and all at 9.37 Å", "energy_meV_per_magnetic_atom": -1.3}, {"order": "parallel spins", "energy_meV_per_magnetic_atom": 0}]}, "ground_state": {"method": "r²SCAN", "program": "dft", "energy_above_hull_meV_per_atom": 32}, "notes_on_the_results": {"notes": ["By their coarse meshes of k-points, the list's energies can be several meV off.", "Spins are opposed in half of the Pu–Pu pairs at 4.13 Å and in all at 5.85 Å. The spins form alternating (100) layers, 4.1 Å apart.", "This is the lowest state found from ten collinear starts. The list's distances and energies, per Pu, are from rougher runs with fewer k-points, on the structure relaxed from parallel spins. With the two compared states relaxed and with the full k-points, this state lies 5.9 meV per Pu below parallel spins. The list leaves out further states, from +0.1 up.", "The starting structure's symmetry leaves electrons in a partly filled degenerate level, which this order's lower symmetry splits. Parallel spins weren't found with the same distortion, so the small difference between the two may hold more than a coupling of the spins.", "Spin–orbit coupling, which the search of orders leaves out, splits an f shell's levels by itself, so the real crystal may gain nothing by distorting.", "In its magnetic order, a distortion strains the crystal by up to 0.2%, which is averaged out in the structure that is given."]}}